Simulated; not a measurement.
{"formula": "BaFeZnGa2", "space_group": "P4/mmm", "property": "magnetic ordering temperature, exchange couplings and magnons", "method": {"name": "r²SCAN linear response, with a classical Monte Carlo", "program": "The DFT code and UppASD 6.0.2"}, "notes": ["The spins are turned slightly, with all the electrons free to relax, and the energy is mapped on E = −Σ J e·e over pairs of unit vectors, so a positive J favours parallel spins.", "The Curie–Weiss temperature is much rougher than an ordering temperature, and can have the wrong sign where couplings compete.", "A coupling's neighbours are the number of such pairs that an atom of its first site has, on average.", "The remaining notes are on the crystal's structure and ground state.", "r²SCAN puts the magnetic metals Cr, Fe and Co too low in energy beside many of their compounds, so one that has been made can seem unstable, most of all where that element is among its competing phases.", "r²SCAN can give a metal moments that are too large, or that the real one lacks, and can choose the wrong order."], "caution": "Some of these results are doubtful; see the notes after them.", "values": {"neel_temperature_K": 870, "mean_field_temperature_K": 1120, "curie_weiss_temperature_K": -776, "model_keeps_the_order": true, "magnon_bandwidth_meV": 510, "fastest_magnon_speed_km_per_s": 220, "slowest_magnon_speed_km_per_s": 180, "mean_spins_with_what_they_induce_μB": {"Fe": 1.23}, "chief_couplings": [{"pair": "Fe–Fe", "distance_Å": 4.71, "neighbours": 4, "spins": "opposed", "J_meV": -47.4}, {"pair": "Fe–Fe", "distance_Å": 4.87, "neighbours": 2, "spins": "opposed", "J_meV": -25.5}, {"pair": "Fe–Fe", "distance_Å": 6.78, "neighbours": 8, "spins": "parallel", "J_meV": 4.8}]}, "structure": {"cell": {"a": 4.713, "c": 4.872}, "sites": [["Ba", "1a", 0, 0, 0], ["Fe", "1d", 0.5, 0.5, 0.5], ["Zn", "1c", 0.5, 0.5, 0], ["Ga", "2e", 0, 0.5, 0.5]], "relaxed_in": "r²SCAN", "starting_structure": "a calculated one from the Alexandria database"}, "ground_state": {"method": "r²SCAN", "program": "dft", "energy_above_hull_meV_per_atom": 132, "magnetic_order": "antiferromagnetic"}, "notes_on_the_results": {"notes": ["In this calculation it is a metal.", "All of one atom's couplings add up to: Fe +290 meV. In such a sum each counts as positive where it favours this order. The model fades them out between 12 and 24 Å, and each sum is of the faded ones, though the chief couplings are given whole. In the model, parallel spins lie 245 meV per spin above this order, with the structure held.", "In the model this order is stable against every small turn, so no spiral, canting or other order lies lower.", "The magnons are from linear spin-wave theory without anisotropy. The higher magnons would be broadened by the electrons' spin flips.", "The response is on a k-mesh of 432 points, with a smearing of 0.1 eV.", "A metal's distant couplings converge slowly. In our test on 142 metals of up to 16 atoms, by the force theorem, a k-mesh 1.5 times as fine, with the couplings faded out by 36 Å, changed the mean-field temperature by a median 1%. It changed those stiffnesses and magnon speeds that we would give as values by a median 3%, and one in ten by over 14%, and it reversed the order's stability against small turns in 9 of the metals."]}, "run_times": {"this_property": ["r²SCAN single point (10 atoms, 75 k-points, spin-polarised, light settings): 5 s on 4 vCPUs (AMD EPYC).", "r²SCAN single point with exchange couplings (10 atoms, 432 k-points, spin-polarised): 4.6 min on 4 vCPUs (Intel Xeon).", "UppASD, classical Heisenberg Monte Carlo temperature scan with the model's ground state and spin waves (2 spins and 504 couplings per cell, supercells of some thousands of spins): 4.6 min on 2 vCPUs (AMD EPYC).", "Together these used 28 vCPU-minutes."]}}